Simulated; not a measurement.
{"formula": "Fe2HfSn", "space_group": "Fm-3m", "property": "relaxed structure and formation energy", "method": {"name": "r²SCAN", "program": "dft", "known_error": "On magnetic metals in our tests, it missed measured formation enthalpies by 0.08 eV per atom and volumes by 2% on average. Its competing phases and elements may have used any of our builds. Put on one zero, their energies agreed within 0.13 meV per atom in nine of ten, but about one magnetic run in fifty ended in another state."}, "notes": ["A learned potential took the relaxation's first steps, and DFT finished it. No distortion of lower symmetry was looked for, except any that an order of spins or orbitals brings, so the crystal may be unstable against one.", "The values with spin–orbit coupling rest on a further run, with no atom moved and the spins started along c. All the others leave it out.", "The hull is built from a list of measured and predicted phases of these elements, in the same method. Most of those were relaxed by a learned potential and then loosely by DFT, which in a few left the potential's cell as it was.", "In our tests the cohesive energies of 22 transition metals missed by 0.4 eV per atom on average, and a compound carries its elements' errors in proportion.", "The states at the Fermi level are averaged over about 0.1 eV.", "Our list of phases has no other structure of this formula, so none was compared.", "The relaxed crystal is itself among the listed phases, one from the Materials Project.", "r²SCAN puts the magnetic metals Cr, Fe and Co too low in energy beside many of their compounds, so one that has been made can seem unstable, most of all where that element is among its competing phases. In our tests, the formation energies of CoSb, Co₂P, Zr₂Co, HfCo₂, FeGe, FeSi and Cr₃Si lay about 0.1 to 0.2 eV per atom above measured ones, but those of Pt's alloys with Cr or Fe (CrPt₃, FePt, FePt₃ and Fe₃Pt) lay about as far below. r²SCAN puts grey tin, the reference for Sn, about 0.1 eV per atom too far below white tin, the metal (against the real difference in Mehl et al., arXiv:2010.07168). So a metal's formation energy can be about 0.1 eV too high for each Sn atom, as our fit to measured intermetallics also finds, with a wide scatter. That changes its energy above the hull only where elemental Sn is a competing phase.", "r²SCAN can give a metal moments that are too large, or that the real one lacks, and can choose the wrong order."], "caution": "Some of these results are doubtful; see the notes after them.", "structure": {"cell": {"a": 6.3}, "sites": [["Fe", "8c", 0.25, 0.25, 0.25], ["Hf", "4a", 0, 0, 0], ["Sn", "4b", 0.5, 0.5, 0.5]], "relaxed_in": "r²SCAN", "before_relaxation": {"source": "a calculated one from the Open Quantum Materials Database", "space_group": "Fm-3m", "cell": {"a": 6.193}, "sites": [["Fe", "8c", 0.25, 0.25, 0.25], ["Hf", "4a", 0, 0, 0], ["Sn", "4b", 0.5, 0.5, 0.5]]}}, "values": {"formation_energy_eV_per_atom": -0.09, "energy_above_hull_meV_per_atom": 111, "cohesive_energy_eV_per_atom": 4.83, "band_gap_eV": 0.0, "states_at_fermi_level_per_eV_per_atom": 0.56, "unenhanced_sommerfeld_coefficient_mJ_per_K2_per_mol_of_atoms": 1.32, "density_g_per_cm3": 10.86, "volume_Å3_per_atom": 15.63, "magnetic_order": "antiferromagnetic", "kind_of_order_is_decided_in_this_method": true, "net_moment_μB_per_formula_unit": 0.0, "formation_energy_with_spin_orbit_eV_per_atom": -0.091, "band_gap_with_spin_orbit_eV": 0.0, "states_at_fermi_level_with_spin_orbit_per_eV_per_atom": 0.57, "dimensions_of_bonding": 3, "is_polar": false, "nearest_neighbours_Å": {"Fe–Hf": 2.73, "Fe–Sn": 2.73}, "neighbours": {"Fe": "4 Hf at 2.73 Å, 4 Sn at 2.73 Å and 6 Fe at 3.15 Å", "Hf": "8 Fe at 2.73 Å and 6 Sn at 3.15 Å", "Sn": "8 Fe at 2.73 Å and 6 Hf at 3.15 Å"}, "lowest_mixture_of_other_formulas": [{"formula": "Hf3Fe8Sn", "space_group": "R3m", "share_of_atoms": 0.75, "formation_energy_eV_per_atom": -0.201, "structure_is_from": "Alexandria"}, {"formula": "HfSn2", "space_group": "P6_222", "share_of_atoms": 0.188, "formation_energy_eV_per_atom": -0.264, "structure_is_from": "the Materials Project"}, {"formula": "Sn", "share_of_atoms": 0.062}], "energy_above_that_mixture_meV_per_atom": 111}, "notes_on_the_results": {"notes": ["The formation energy is relative to ferromagnetic bcc Fe, hcp Hf and grey Sn.", "In its magnetic order, a distortion strains the crystal by up to 1.2%, which is averaged out in the structure that is given."]}, "run_times": {"relaxation_and_ground_state": ["The learned potential PET-OMat, first guess at the structure, which DFT may not use (4 atoms): 7 s on 4 vCPUs (Intel Xeon).", "r²SCAN single point, 5 runs (spin-polarised): from 8 s (4 atoms, 6×6×6 k-mesh) to 60 s (8 atoms, 432 k-points, light settings) on 4 vCPUs (AMD EPYC), summing to 1.7 min.", "r²SCAN relaxation (4 atoms, 9×9×9 k-mesh, spin-polarised, 7 steps): 49 s on 4 vCPUs (AMD EPYC).", "r²SCAN relaxation (4 atoms, 15×15×15 k-mesh, spin-polarised, 4 steps): 39 s on 16 vCPUs (AMD EPYC).", "r²SCAN single point, 7 runs: from 4 s (4 atoms, 9×9×9 k-mesh, light settings) to 29 s (8 atoms, 720 k-points, spin-polarised) on 4 vCPUs (AMD EPYC), summing to 1.7 min.", "r²SCAN relaxation, 2 runs (8 atoms, spin-polarised, 5 steps): 10 s (294 k-points) and 11 s (338 k-points) on 16 vCPUs (AMD EPYC).", "r²SCAN relaxation (4 atoms, 9×9×9 k-mesh, 5 steps): 8 s on 4 vCPUs (AMD EPYC).", "r²SCAN single point with band energies (8 atoms, 720 k-points, bands at 186 k-points, spin-polarised): 20 s on 16 vCPUs (AMD EPYC).", "r²SCAN single point with density of states (8 atoms, 245 k-points, 1,960-point k-mesh for the density of states, spin-polarised): 11 s on 16 vCPUs (AMD EPYC).", "r²SCAN+SOC single point with density of states (8 atoms, 245 k-points, 1,960-point k-mesh for the density of states): 35 s on 16 vCPUs (AMD EPYC).", "Together these used 51 vCPU-minutes."]}}